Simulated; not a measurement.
{"formula": "K2U2HfS6", "space_group": "C2/m", "property": "orbital make-up of the electronic states", "method": {"name": "r²SCAN+rVV10, with Löwdin's projections of the states", "program": "our DFT code", "known_error": "In our tests on 61 crystals, our DFT code and VASP agreed within 0.05 eV on a centre and 1 point on a share nine times in ten, but another choice of orbitals often changes a share by 10 to 60% of itself, and typically moves a centre by 0.1 eV, or by 0.3 for an early metal's d and 0.7 for a metal's p."}, "notes": ["Our DFT code projects the states on free atoms' orbitals, made orthogonal by Löwdin's method, and our own script averages over energy, so counts and shares are approximate.", "A shell's centre is the mean energy of the middle 80% of its filled states, over all its element's atoms, and its marks are the means around their 10% and 90% points. Its count includes its share of the bonds, so a formally empty shell has one too.", "Energies are from the Fermi level, and states are counted down to −12 eV, or −17 for K 3p, U 6d, Hf 5d and S 3p. A shell may have gaps between its marks, so its centre is a mean and needn't be a level. Weight in a distant band can pull a mark far out, and the centre too.", "In reality the 5f states of U are much changed by spin–orbit coupling and by correlation, which are left out, so their figures are only a rough guide.", "Densities of states are of both spins, and are converged to about 5%, except beside narrow peaks and in dips. Those at the Fermi level are averaged over about 0.1 eV, so beside a steep edge they take in its tail.", "The empty d shell of K isn't projected on, though those of Ca, Sr and Ba are. So the other atoms' figures take in part of that weight, and can read up to about a fifth higher than they would beside one of those three.", "The rest of the states lies in shells that aren't named, such as most elements' outer s, or in no orbital, as between the atoms. Most metals' empty p shells aren't projected on, so their neighbours' counts and shares take in part of that weight.", "The d shell of U is wide enough to take in part of the neighbours' states, so its weight in the filled states and at the Fermi level can be too high.", "These states are calculated without spin–orbit coupling, which would split Hf 5d.", "The remaining notes are on the crystal's structure and ground state.", "A partly filled 5f shell has several states in r²SCAN, and a calculation can end in one that is up to 0.1 eV per atom above the lowest, with another gap and another ranking of the magnetic orders.", "The ground state's moments on uranium are the spins alone, without the orbital moments that spin–orbit coupling brings. The real moments on uranium, and their order, may be quite different, or they may vanish.", "r²SCAN puts the filled 5f levels of uranium too high and the empty ones too low, which can close a gap, and then makes its magnetic order unreliable.", "r²SCAN+rVV10 can give a metal moments that are too large, or that the real one lacks, and can choose the wrong order."], "caution": "Some of these results are doubtful; see the notes after them.", "structure": {"cell": {"a": 6.9, "b": 11.754, "c": 7.76, "beta": 107.34}, "sites": [["K", "4g", 0, 0.1711, 0], ["U", "4h", 0, 0.3349, 0.5], ["Hf", "2c", 0, 0, 0.5], ["S", "4i", 0.2383, 0, 0.3], ["S", "8j", 0.223, 0.1559, 0.6995]], "relaxed_in": "r²SCAN+rVV10", "starting_structure": "a calculated one from the Alexandria database"}, "values": {"filled_shells": {"K 3p": {"electrons_per_atom": 6.0, "centre_eV": -15.11, "lower_mark_eV": -15.2, "upper_mark_eV": -14.8}, "U 6d": {"electrons_per_atom": 2.1, "centre_eV": null, "lower_mark_eV": null, "upper_mark_eV": -2.5}, "U 5f": {"electrons_per_atom": 3.1, "centre_eV": -0.69, "lower_mark_eV": -3.2, "upper_mark_eV": -0.2}, "Hf 5d": {"electrons_per_atom": 2.6, "centre_eV": null, "lower_mark_eV": null, "upper_mark_eV": -1.8}, "S 3p": {"electrons_per_atom": 4.7, "centre_eV": -3.94, "lower_mark_eV": -5.2, "upper_mark_eV": -2.9}}, "states_at_the_fermi_level_per_eV_per_atom": 0.078, "mean_states_per_eV_per_atom_in_ranges_from_the_fermi_level": {"−1.5 to 0 eV": 0.36, "−0.3 to 0 eV": 0.54, "0 to 0.3 eV": 0.094, "0 to 1.5 eV": 0.74}, "shares_at_the_fermi_level_percent": {"U 5f": 80, "S 3p": 10, "U 6d": 5, "Hf 5d": 3, "the rest": 2}, "states_at_the_fermi_level_per_eV_per_atom_of_its_element": {"U 6d": 0.022, "U 5f": 0.34, "Hf 5d": 0.023, "S 3p": 0.014}}, "ground_state": {"method": "r²SCAN+rVV10", "program": "our DFT code", "energy_above_hull_meV_per_atom": 33, "magnetic_order": "ferromagnetic", "kind_of_order_is_decided_in_this_method": false}, "notes_on_the_results": {"notes": ["Part of U 6d lies far down, among the s bands, which pull its lower mark down to −13.7 eV, and can pull its centre too, which comes out at −5.64 eV, so neither is given as a value.", "Part of Hf 5d lies far down, among the s bands, which pull its lower mark down to −11.7 eV, and can pull its centre too, which comes out at −4.93 eV, so neither is given as a value.", "Averaged over about 0.1 eV, the curve that gives the ranges' means has 0.157 at its own Fermi level, so the figures at the Fermi level depend much on how the states are smeared and sampled.", "Within 1.5 eV of the Fermi level the density of states, per eV and atom and averaged over about 0.1 eV, is highest (1.66) at +1.45 eV. Unaveraged, it is under 0.002, as in a gap or a very light band, from about −2.55 to −0.70 eV.", "The remaining notes are on the crystal's structure and ground state.", "The magnetic order is undecided, since an order that lay near or below parallel spins in rougher runs has no final run on this structure.", "The ground state's bands, in r²SCAN+rVV10, touch or overlap only slightly, and that functional can close a real gap.", "Spin–orbit coupling takes the ground state's density of states at the Fermi level from 0.08 to 0.05 per eV per atom."]}, "run_times": {"this_property": ["Our DFT code, r²SCAN+rVV10 single point with density of states, with its SCF unconverged (22 atoms, 90 k-points, 540-point k-mesh for the density of states, spin-polarised): 20 min on 16 vCPUs (Intel Xeon).", "Our DFT code, r²SCAN+rVV10 single point with density of states (22 atoms, 90 k-points, 540-point k-mesh for the density of states, spin-polarised): 25 min on 32 vCPUs (Intel Xeon).", "Together these used 19 vCPU-hours."]}}